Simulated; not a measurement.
{"material": "amorphous SiO₂/largely crystalline HfO₂ with an oxide layer of 75% Tb and 25% Mg", "family": "dipole layers between amorphous silica and largely crystalline hafnia", "design": {"dopant": "Tb", "codopant": "Mg", "share": 25}, "added_cations_1e14_per_cm2": {"Mg": 1.81, "Tb": 5.44}, "method": "Learned potentials made this structure. NEP89 quenched the two films, and PET-MAD relaxed them, and then, with every mass set to 25 u, melted the middle of the stack at 5000 K, held it at 3200 K for 4.5 ps, cooled it to 1400 K in 9 ps and then to 100 K, and relaxed it. r²SCAN in our DFT code at 500 eV (PAW, Γ point, dipole correction) then relaxed it for up to 12 steps, towards 0.12 eV/Å. Atoms tagged 0 stayed where the potentials put them, and those tagged 2 moved as one body. The undoped stacks' and crystalline oxides' values were calculated beforehand in our DFT code, with the same PAW files. A threshold shift is the vacuum step of a blank, which is the same stack with a layer of HfO₂, less this stack's. The learned potential is poor for open 4f shells, so it melted Y in place of Tb, and only the DFT relaxation tells the two apart. There Tb is trivalent, with its 4f electrons held in the core, so their levels are left out of the gap.", "check_against_measurements": "This method missed its check: for six elements, differences between mean shifts were 0.32 V off, where 0.25 was allowed and predicting no change gives 0.44. That supports a large change's direction, and not its size. The other quantities are unchecked. No measured shift was compared for Tb.", "limits": "There is no silicon channel, gate metal or fixed charge, and the layer was put at the interface by hand. The potentials have no explicit long-range electrostatics. PET-MAD's energies favour large dipoles more than r²SCAN's do, so it probably exaggerates differences between layers. The slab's free faces can set its gap. The melt's height is fixed by an assumed volume for each oxide, which the added thickness mostly repeats.", "note": "This is one small glass. Its step scatters from glass to glass by 0.6 to 1.2 V, depending on the layer, so only the mean of many is a prediction. A state's shares are as our DFT code divides it among the atoms, and another division would give other shares.", "caution": "Some of these results are doubtful; see the notes after them.", "zero_of_the_shifts": "The blank only adds HfO₂ to HfO₂, which should shift nothing, yet its vacuum step lies 0.26 ± 0.05 V from that of the stack with no layer, for an unknown cause. So the zero of these shifts is unsure by about that much, and those from the blank were mostly more negative than the measured ones.", "threshold_shift_of_all_cells_V": {"mean": -0.389, "standard_error": 0.071, "cells": 128, "mean_from_the_stack_with_no_layer": -0.124}, "r2SCAN": {"vacuum_step_hafnia_less_silica_eV": -2.149, "slab_gap_eV": 3.558, "highest_filled_state_shares": {"O": 0.94, "Si": 0.04, "Hf": 0.0, "Tb": 0.01, "Mg": 0.01}, "lowest_empty_state_shares": {"O": 0.5, "Si": 0.0, "Hf": 0.5, "Tb": 0.0, "Mg": 0.0}, "threshold_shift_V": 0.474, "largest_force_left_eV_per_angstrom": 0.29, "dopants": {"Mg": {"effective_coordination_number": 4.01, "oxygen_bond_angstrom": 2.018, "share_of_its_oxygens_on_Si": 0.78, "share_of_its_oxygens_on_Hf": 0.44}, "Tb": {"effective_coordination_number": 5.92, "oxygen_bond_angstrom": 2.296, "share_of_its_oxygens_on_Si": 0.36, "share_of_its_oxygens_on_Hf": 0.68}}, "Si_O_Si_bridges": 41, "oxygens_on_one_Si": 14, "O_O_bonds": 0}, "structure_from_the_learned_potentials": {"cell_angstrom": [10.5, 10.5, 29.0], "elements": "O O O Si O O O Si Si Si O O O O Si O O O O O O O O O O Si Si O O O Si Si O Si O O Si O O O Si Si Si O Si O O Si O O O O O O O O Si O Si O O Si Si O Si O Si Si O Si O O O Hf O O Hf O O Hf O O O Hf O O Hf Hf Hf O O Hf Hf O O O Hf Hf O O O O O O O Hf O Hf Hf Hf O O O O O O O Hf O O Hf O O Hf O Hf O O O Hf Hf O Hf O O O O O O O O Hf Hf O O O O O Tb O O O Tb Mg Tb Tb O O Tb O O Mg Tb", "tags": "1001110110101101100000101001101011100010000010100111001000101100001101112212211111121222211122112122221221111212122211112211211111112121122221211111111111111111111", "positions_angstrom": [[8.214, 3.173, 13.552], [8.244, 7.063, 5.194], [1.873, 1.411, 7.014], [1.296, 2.21, 11.943], [3.287, 5.57, 12.534], [2.459, 6.253, 10.158], [1.326, 9.439, 7.283], [6.688, 6.086, 10.807], [9.93, 2.739, 9.682], [7.905, 9.722, 8.49], [2.483, 3.009, 12.845], [9.821, 8.393, 6.473], [7.736, 7.265, 11.095], [0.727, 9.628, 19.642], [4.308, 3.884, 6.403], [1.951, 0.821, 11.518], [6.004, 2.899, 9.784], [9.495, 9.501, 8.82], [7.973, 9.884, 5.279], [5.726, 4.216, 5.68], [7.394, 2.097, 5.547], [3.8, 10.243, 7.508], [3.175, 8.35, 15.031], [7.485, 3.846, 7.596], [7.183, 5.631, 9.333], [7.238, 3.66, 5.983], [0.405, 1.994, 6.763], [0.821, 2.91, 10.561], [6.823, 5.022, 12.028], [1.698, 5.361, 7.75], [5.786, 10.313, 12.764], [2.68, 9.256, 8.131], [3.807, 4.043, 10.52], [2.936, 10.065, 11.319], [8.892, 1.951, 10.638], [7.784, 0.582, 7.609], [1.443, 4.853, 6.219], [3.001, 4.612, 5.709], [7.0, 0.83, 12.477], [8.394, 4.509, 5.205], [8.338, 4.94, 8.454], [3.43, 1.327, 7.403], [1.965, 6.646, 8.689], [0.536, 7.417, 8.746], [7.658, 8.853, 11.328], [4.382, 4.26, 8.007], [9.383, 4.256, 9.474], [0.031, 8.687, 7.875], [7.431, 8.528, 7.451], [2.738, 9.587, 9.779], [4.387, 0.2, 11.913], [5.402, 10.476, 14.353], [0.649, 3.451, 6.126], [0.347, 5.81, 5.416], [7.161, 9.603, 9.91], [4.195, 2.248, 6.316], [9.213, 5.822, 5.731], [9.158, 5.789, 7.358], [2.347, 4.608, 13.425], [9.852, 1.128, 5.883], [5.079, 6.416, 10.717], [2.215, 9.18, 13.99], [8.248, 0.815, 6.055], [3.086, 7.684, 8.07], [8.273, 8.459, 6.036], [10.147, 2.132, 8.158], [3.696, 5.597, 10.954], [4.558, 3.271, 9.293], [3.798, 1.894, 8.875], [10.344, 8.235, 15.672], [2.514, 8.91, 12.396], [6.316, 8.87, 12.326], [9.212, 1.086, 21.53], [5.289, 9.923, 22.23], [7.033, 6.165, 17.947], [4.015, 2.78, 23.428], [5.488, 6.244, 21.918], [3.589, 10.348, 18.918], [9.476, 7.958, 20.955], [2.976, 4.873, 19.415], [0.084, 9.228, 17.015], [9.825, 6.456, 18.693], [5.788, 2.786, 19.445], [2.908, 7.806, 23.174], [8.984, 9.451, 11.918], [1.12, 4.456, 21.735], [5.382, 2.71, 21.888], [7.842, 1.044, 23.066], [0.451, 6.452, 21.718], [10.142, 1.267, 18.116], [7.958, 8.818, 18.1], [5.707, 0.741, 19.105], [2.668, 4.459, 23.037], [3.469, 9.761, 23.623], [8.939, 3.726, 21.166], [7.196, 6.892, 20.913], [0.05, 2.654, 21.995], [1.774, 1.059, 18.991], [6.088, 8.192, 22.72], [6.937, 6.031, 23.415], [3.874, 4.363, 21.392], [6.403, 4.429, 21.511], [0.753, 4.83, 13.314], [8.802, 9.564, 23.028], [1.214, 8.401, 22.265], [9.965, 3.64, 14.247], [8.647, 3.933, 18.2], [10.092, 4.99, 17.073], [8.106, 7.24, 19.214], [8.063, 7.665, 22.589], [0.688, 8.727, 14.387], [9.211, 2.713, 23.547], [7.759, 0.905, 18.878], [1.537, 2.789, 23.6], [1.639, 6.215, 23.479], [1.192, 0.797, 22.059], [5.699, 0.586, 17.169], [0.856, 7.836, 18.495], [8.922, 5.055, 15.385], [4.213, 4.713, 17.668], [10.3, 9.894, 21.466], [3.942, 7.833, 21.516], [5.052, 8.299, 17.416], [6.164, 4.306, 18.053], [6.226, 0.1, 23.805], [6.206, 1.689, 15.37], [4.632, 6.247, 19.706], [0.451, 2.37, 20.045], [5.59, 2.819, 13.709], [4.26, 8.234, 19.252], [9.018, 2.429, 19.403], [5.637, 6.302, 15.325], [7.974, 4.357, 22.913], [2.696, 7.775, 17.936], [6.505, 0.982, 21.501], [1.658, 6.565, 20.069], [6.494, 3.502, 16.33], [6.736, 2.796, 23.396], [9.367, 6.089, 22.925], [3.892, 0.984, 21.552], [4.093, 6.072, 23.437], [8.874, 0.004, 17.292], [2.768, 1.18, 23.198], [2.819, 2.834, 19.033], [8.764, 8.309, 15.463], [0.074, 1.978, 12.991], [2.552, 0.215, 14.343], [8.053, 0.887, 15.78], [6.818, 7.799, 16.254], [2.033, 1.05, 17.107], [2.873, 4.716, 14.954], [5.714, 9.431, 20.138], [6.982, 2.817, 11.608], [9.064, 0.783, 12.272], [2.576, 3.164, 16.675], [3.688, 10.298, 16.36], [4.127, 1.939, 15.691], [1.545, 4.932, 17.912], [3.608, 6.532, 16.122], [0.382, 3.416, 16.029], [0.457, 6.875, 16.392], [3.785, 1.681, 13.717], [6.741, 4.697, 14.283]]}, "structure_after_r2SCAN": {"cell_angstrom": [10.5, 10.5, 29.0], "elements": "O O O Si O O O Si Si Si O O O O Si O O O O O O O O O O Si Si O O O Si Si O Si O O Si O O O Si Si Si O Si O O Si O O O O O O O O Si O Si O O Si Si O Si O Si Si O Si O O O Hf O O Hf O O Hf O O O Hf O O Hf Hf Hf O O Hf Hf O O O Hf Hf O O O O O O O Hf O Hf Hf Hf O O O O O O O Hf O O Hf O O Hf O Hf O O O Hf Hf O Hf O O O O O O O O Hf Hf O O O O O Tb O O O Tb Mg Tb Tb O O Tb O O Mg Tb", "tags": "1001110110101101100000101001101011100010000010100111001000101100001101112212211111121222211122112122221221111212122211112211211111112121122221211111111111111111111", "positions_angstrom": [[8.092, 2.954, 13.669], [8.244, 7.063, 5.194], [1.873, 1.411, 7.014], [1.288, 2.281, 11.848], [3.303, 5.68, 12.454], [2.513, 6.216, 10.119], [1.326, 9.439, 7.283], [6.774, 6.139, 10.747], [9.884, 2.719, 9.667], [7.905, 9.722, 8.49], [2.425, 3.159, 12.716], [9.821, 8.393, 6.473], [7.846, 7.299, 11.033], [0.64, 9.748, 19.27], [4.308, 3.884, 6.403], [2.083, 0.959, 11.449], [6.063, 2.824, 9.645], [9.495, 9.501, 8.82], [7.973, 9.884, 5.279], [5.726, 4.216, 5.68], [7.394, 2.097, 5.547], [3.8, 10.243, 7.508], [3.076, 8.443, 14.834], [7.485, 3.846, 7.596], [7.178, 5.702, 9.255], [7.238, 3.66, 5.983], [0.405, 1.994, 6.763], [0.802, 2.948, 10.473], [6.991, 5.035, 11.922], [1.698, 5.361, 7.75], [5.745, 10.22, 12.715], [2.68, 9.256, 8.131], [3.974, 4.062, 10.535], [2.933, 10.115, 11.236], [8.888, 1.932, 10.67], [7.784, 0.582, 7.609], [1.443, 4.853, 6.219], [3.001, 4.612, 5.709], [6.886, 0.852, 12.624], [8.394, 4.509, 5.205], [8.338, 4.94, 8.454], [3.43, 1.327, 7.403], [1.965, 6.646, 8.689], [0.536, 7.417, 8.746], [7.732, 8.875, 11.298], [4.382, 4.26, 8.007], [9.312, 4.236, 9.513], [0.031, 8.687, 7.875], [7.431, 8.528, 7.451], [2.689, 9.639, 9.73], [4.424, 0.143, 11.819], [5.398, 10.231, 14.315], [0.649, 3.451, 6.126], [0.347, 5.81, 5.416], [7.163, 9.625, 9.917], [4.195, 2.248, 6.316], [9.213, 5.822, 5.731], [9.158, 5.789, 7.358], [2.271, 4.755, 13.271], [9.852, 1.128, 5.883], [5.162, 6.469, 10.724], [2.125, 9.256, 13.798], [8.248, 0.815, 6.055], [3.086, 7.684, 8.07], [8.273, 8.459, 6.036], [10.147, 2.132, 8.158], [3.784, 5.629, 10.905], [4.603, 3.252, 9.257], [3.798, 1.894, 8.875], [10.221, 8.221, 15.336], [2.446, 8.936, 12.226], [6.391, 8.82, 12.312], [9.139, 1.205, 21.168], [5.216, 10.042, 21.869], [6.888, 6.111, 17.726], [3.942, 2.899, 23.066], [5.415, 6.362, 21.556], [3.555, 10.466, 18.582], [9.407, 8.093, 20.603], [2.912, 4.979, 19.089], [-0.1, 9.252, 16.667], [9.674, 6.58, 18.342], [5.709, 2.837, 19.161], [2.835, 7.925, 22.813], [8.988, 9.547, 11.93], [1.047, 4.575, 21.373], [5.309, 2.829, 21.526], [7.769, 1.162, 22.704], [0.377, 6.571, 21.356], [10.106, 1.392, 17.768], [7.778, 8.926, 17.61], [5.672, 0.81, 18.772], [2.595, 4.578, 22.676], [3.396, 9.88, 23.261], [8.871, 3.846, 20.805], [7.113, 7.046, 20.537], [-0.024, 2.773, 21.633], [1.722, 1.167, 18.656], [6.014, 8.311, 22.358], [6.864, 6.15, 23.053], [3.801, 4.482, 21.03], [6.329, 4.548, 21.149], [0.677, 4.93, 13.119], [8.729, 9.683, 22.666], [1.14, 8.52, 21.903], [9.906, 3.689, 14.061], [8.587, 3.984, 17.856], [10.047, 5.086, 16.807], [7.908, 7.352, 18.757], [7.99, 7.784, 22.228], [0.588, 8.82, 14.118], [9.138, 2.832, 23.186], [7.734, 0.985, 18.592], [1.464, 2.908, 23.238], [1.565, 6.334, 23.117], [1.119, 0.916, 21.698], [5.711, 0.679, 16.85], [0.76, 7.924, 18.153], [8.9, 5.125, 15.104], [4.189, 4.762, 17.363], [10.226, 10.012, 21.104], [3.868, 7.952, 21.154], [5.007, 8.375, 17.105], [6.131, 4.298, 17.763], [6.152, 0.219, 23.444], [6.28, 1.796, 14.93], [4.506, 6.363, 19.363], [0.415, 2.495, 19.702], [5.495, 2.962, 13.381], [4.178, 8.351, 18.912], [8.986, 2.511, 19.067], [5.695, 6.631, 14.972], [7.901, 4.476, 22.551], [2.609, 7.915, 17.631], [6.432, 1.101, 21.139], [1.56, 6.674, 19.72], [6.47, 3.534, 16.011], [6.662, 2.915, 23.034], [9.294, 6.208, 22.564], [3.818, 1.103, 21.19], [4.02, 6.19, 23.075], [8.827, 0.085, 17.029], [2.694, 1.298, 22.837], [2.775, 2.926, 18.696], [8.675, 8.082, 15.024], [0.088, 2.02, 12.902], [2.509, 0.295, 14.089], [7.982, 0.645, 15.395], [6.608, 8.542, 15.519], [1.98, 1.158, 16.779], [2.8, 4.875, 14.788], [5.668, 9.514, 19.796], [6.932, 2.83, 11.532], [9.012, 0.852, 12.419], [2.584, 3.256, 16.372], [3.659, 10.396, 16.093], [4.173, 1.993, 15.334], [1.47, 5.021, 17.628], [3.71, 6.666, 15.897], [0.355, 3.488, 15.756], [0.412, 6.928, 16.093], [3.715, 1.818, 13.428], [6.767, 4.901, 14.169]]}, "notes_on_the_results": {"known_limit": "Where our DFT code holds a lanthanide's 4f shell in the core, it uses pslibrary's PAW files with an added f projector. That projector was set by agreement with VASP, so a repeat in VASP isn't wholly independent. "}, "run_times": ["melt and quench of 2 cells with the learned potential PET-MAD, 64 runs (163 atoms): 2,876 to 5,284 s each on 4 vCPUs (AMD EPYC, Intel Xeon).", "r²SCAN relaxation in our DFT code, 128 runs (163 atoms): 132 to 1,214 s each on 16 vCPUs (AMD EPYC, Intel Xeon).", "HSE06 single point in our DFT code, 4 runs (163 atoms): 536 to 1,090 s each on 16 vCPUs (AMD EPYC, Intel Xeon)."]}